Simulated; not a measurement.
{"formula": "Cu6GaSn", "space_group": "Pmm2", "property": "optical response and colour of a metal", "method": {"name": "r²SCAN", "program": "dft", "known_error": "In our tests on 21 metals, its reflectance near 633 nm missed the measured one by 4 percentage points in the median, but by 19 to 28 in copper, TiN and AuAl₂, and in an earlier test by 38 in VN."}, "notes": ["The spectrum is that of independent particles, without local fields or spin–orbit coupling. The free electrons' damping isn't calculated, but taken as 0.1 eV. The transitions between bands are smeared by 0.1 eV, and their lifetimes, which would smooth peaks and dips, are left out.", "A reflectance is a flat surface's at normal incidence, and the colour is that of its mirror reflection in daylight. They and ε are means over polarisations. The film is free-standing and has that mean ε, and the sunlight is AM1.5G. The sphere is far smaller than the wavelength, and a value for a range is a mean over photon energy. The dip is the lowest clear local minimum from 390 to 750 nm, and its place is only rough.", "r²SCAN puts the filled d bands of Cu too high, so any transitions from them begin too low, in a true metal by some tenths of an eV.", "The lowest plasmon is taken as the first energy at which ε₁ rises through zero with an ε₂ under 2, or under 5 if that zero is sharp. The strongest peak of energy loss can lie far higher. Over 8 eV ε₁ often grazes zero, so the plasmon can be many eV wide, and another zero could have counted. Its energy hasn't been tested against measurement.", "The remaining notes are on the crystal's structure and ground state.", "r²SCAN puts grey tin, the reference for Sn, about 0.1 eV per atom too far below white tin, the metal (against the real difference in Mehl et al., arXiv:2010.07168). So a metal's formation energy can be about 0.1 eV too high for each Sn atom, as our fit to measured intermetallics also finds, with a wide scatter. That changes its energy above the hull only where elemental Sn is a competing phase."], "structure": {"cell": {"a": 4.242, "b": 5.394, "c": 4.577}, "sites": [["Cu", "1a", 0, 0, 0], ["Cu", "1d", 0.5, 0.5, 0.3617], ["Cu", "2g", 0, 0.2641, 0.5349], ["Cu", "2h", 0.5, 0.2641, 0.8619], ["Ga", "1b", 0, 0.5, 1.0286], ["Sn", "1c", 0.5, 0, 0.3663]], "relaxed_in": "r²SCAN", "starting_structure": "a guess, made by putting other elements into a known structure and scaling its cell"}, "values": {"unscreened_plasma_energy_of_free_electrons_eV": 7.91, "least_unscreened_plasma_energy_over_polarisations_eV": 7.5, "polarisation_of_plasmon_and_onset": "along a", "lowest_plasmon_eV": 14.81, "interband_onset_eV": null, "reflectance_percent": {"450 nm": 53, "550 nm": 33, "633 nm": 71, "650 nm": 76}, "permittivity_at_633_nm": {"ε1": -6.9, "ε2": 4.3}, "dip_in_reflectance": {"wavelength_nm": 560, "reflectance_percent": 32}, "interband_ε2": {"0.5 eV": 66, "0.75 eV": 23, "1 eV": 9.4, "1.25 eV": 5.1, "1.5 eV": 3.5, "2 eV": 3.7, "3 eV": 15, "5 eV": 6.8}, "plasmonic_quality_−ε1/ε2_at_633_nm": 1.6, "colour_CIELAB": {"L*": 71, "a*": 23, "b*": -11, "C*": 26}, "sunlight_absorbed_by_an_opaque_piece_percent": 25, "daylight_through_a_10_nm_film_percent": 48, "width_of_hyperbolic_range_eV": 0.0, "absorption_of_a_small_sphere_in_water_um2_per_um3": {"400 to 700 nm": 21, "700 to 1350 nm": 1.6}, "mean_interband_ε2_from_800_to_2500_nm": 16}, "ground_state": {"method": "r²SCAN", "program": "dft", "energy_above_hull_meV_per_atom": 32, "magnetic_order": "none"}, "notes_on_the_results": {"notes": ["The free electrons' plasma energy is 7.91 eV (8.4 along a, 7.8 along b and 7.5 along c). The plasmon is given for light polarised along a, where the crystal conducts best. That polarisation's ε₁ first rises through zero at 2.20 eV, but with an ε₂ of 7.6 that is too damped to count as a plasmon. The lowest zero that is sharp, or has little loss, is the plasmon at 14.81 eV. By axis, the lowest plasmons are: none under 8 eV (a zero at 2.20 eV is too damped) along a, 2.14 eV along b and none under 8 eV (a zero at 2.21 eV is too damped) along c.", "Up to 8 eV, the mean ε₂ of the transitions between bands has a local peak of 17 at 2.7 eV. For light polarised along a, the ε₂ of the transitions between bands is already over 1 at 0.3 eV, the lowest energy that is looked at, so no onset is given. A clear window, in which it stays under 1 just above the plasmon, is looked for only where the plasmon lies under 5 eV.", "At 633 nm, by axis, ε is −5.8 + 5.5i along a, −6.5 + 2.9i along b and −8.2 + 4.6i along c. Depending on the polarisation, it reflects 62% along a, 76% along b and 74% along c, a contrast of 14 points.", "Between 0.5 and 5 eV, a small sphere of it in water absorbs with its most prominent peak at 2.05 eV, where its cross-section for each volume is 48 μm² per μm³ and ε is −3.3 + 3.2i for the polarisation that absorbs most. By 5 eV that cross-section has risen further, to 75. The sphere's plasmon needs ε₁ near −3.5 and a small ε₂.", "From 2.63 eV to 2.70 eV, ε₁ is negative for one polarisation and positive for another, and that is the widest of several such stretches. But to count as hyperbolic it has to be larger in size than ε₂ in both, and no such range is 0.05 eV wide. Within that stretch it comes nearest at 2.66 eV, where ε is −0.21 + 16i along a, 1.2 + 19i along b and −0.84 + 17i along c."]}, "run_times": {"this_property": ["r²SCAN single point with independent-particle optics (8 atoms, 560 k-points, 280-point k-mesh for the optics, 106 bands, k·p interpolation between the k-points): 2.6 min on 4 vCPUs (AMD EPYC)."]}}